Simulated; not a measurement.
{"material": "amorphous B₇₁Si₁₂H₉C₈ at 2.463 g/cm³", "family": "covalent amorphous films", "design": {"base": "B", "second": "H", "second_percent": 9, "third": "Si", "third_percent": 12, "fourth": "C", "fourth_percent": 8, "packing": 103}, "nominal_atomic_percent": {"B": 71.0, "C": 8.0, "H": 9.0, "Si": 12.0}, "method": "One cell of this glass, which learned potentials quenched from the melt and DFT then relaxed. One cell's values scatter about the glass's. Springs hindered gas molecules from forming while it was hot, and where there is Si they also hinder any O from bonding to C or H. The density is an input. So fast a quench leaves far more dangling bonds than a real film has, and the composition may really crystallise or unmix. VASP then calculated the cells in r²SCAN+rVV10 at one k-point, without spin. A cell counts as relaxed if no force is over 0.15 eV/Å. A learned potential proposes how the ions follow a strain or a field, and directions in which it slides are pinned. That can leave one cell's modulus a fifth too high. The moduli are Voigt's averages, an upper bound. Neighbours are counted within 0.4 Å of the sum of their covalent radii but not across four-membered rings, and their means are over the atoms other than hydrogen. The mean bond length averages each kind of bond's median, and leaves out bonds to hydrogen. The formation energy is from the elements' crystals and molecules, whose runs had their own cutoff and k-meshes, with no correction. The electrons' responses are plain r²SCAN's. The spectrum is of independent electrons on a finer mesh, with the empty bands raised by HSE06's shift. The index is at 633 nm, from ε∞ in a finite field, with that spectrum's dispersion. A defect's absorption can pull a cell's index below √ε∞.", "check_against_measurements": {"summary": "Against measurements on deposited films, at their measured densities, this method's mean error, and its root-mean-square error in a change, were: Young's modulus 15% high and 31% (9 cases, and 4 with no value); index 31% high and 76% (10 cases, and 7 with no value); dielectric constant κ 4% low and 23% (13 cases, and 1 with no value). Over amorphous materials of all sorts, they were 1% high and 2% for 50 bond lengths, and 1% high and 13% for 53 coordination numbers. The index did no better than predicting no change. No formation energy or thermal conductivity was compared.", "properties": {"Young's modulus": {"bar": "missed, with an error in a change of 31%, against a bar of 22% and 143% for predicting no change", "least_change_taken_as_resolved": "37%"}, "dielectric constant κ": {"bar": "missed, with an error in a change of 23%, against a bar of 15% and 40% for predicting no change", "least_change_taken_as_resolved": "27%"}, "mean bond length": {"bar": "missed, with an error in a change of 2.7% among films, against a bar of 2% and 22% for predicting no change", "least_change_taken_as_resolved": "4%"}, "mean coordination number": {"bar": "missed, with an error in a change of 13% (15% among films), against a bar of 10% and 69% for predicting no change", "least_change_taken_as_resolved": "17%"}}, "failed": {"refractive index": "an error in a change of 76%, against a bar of 3.5% and 18% for predicting no change"}}, "atoms_in_the_cell": {"B": 77, "C": 9, "H": 9, "Si": 13}, "density_g_per_cm3": 2.463, "youngs_modulus_gpa": 299.236, "mean_coordination": 5.515, "mean_bond_length_angstrom": 1.826, "formation_energy_ev_per_atom": 0.234, "pressure_gpa": 5.487, "bulk_modulus_gpa": 173.895, "shear_modulus_gpa": 123.325, "hse06_gap_between_levels_at_gamma_ev": 0.695, "failures": ["It gave no response to a field. The electrons didn't reach self-consistency."], "structure_from_the_learned_potential": {"cubic_cell_side_angstrom": 9.606, "positions_angstrom": {"B": [[0.376, 9.458, 5.165], [3.072, 3.792, 1.866], [7.403, 8.768, 3.853], [4.837, 3.357, 5.34], [3.91, 6.657, 5.972], [8.71, 6.196, 4.367], [4.278, 1.169, 9.339], [3.844, 7.051, 9.436], [3.446, 9.054, 4.088], [2.335, 7.821, 3.761], [6.782, 0.259, 2.59], [5.356, 5.644, 1.611], [9.425, 3.977, 6.693], [0.251, 2.174, 3.016], [2.839, 1.044, 4.113], [1.786, 9.009, 6.335], [9.336, 1.658, 8.331], [4.549, 8.205, 0.995], [2.215, 9.444, 2.936], [6.932, 4.284, 9.25], [7.729, 1.854, 5.557], [1.211, 2.274, 7.548], [1.698, 5.792, 7.549], [0.129, 3.385, 8.355], [5.855, 4.563, 2.831], [7.521, 3.16, 0.868], [1.867, 3.442, 8.843], [3.965, 6.715, 1.848], [7.431, 7.137, 9.082], [2.794, 5.257, 6.152], [5.926, 1.612, 3.082], [7.523, 4.138, 2.54], [7.001, 5.824, 2.124], [6.361, 7.443, 4.351], [4.822, 3.935, 1.601], [5.118, 0.08, 6.058], [0.199, 3.969, 5.074], [0.881, 5.352, 6.109], [0.775, 8.714, 3.597], [5.305, 4.807, 0.032], [2.964, 8.041, 5.477], [0.589, 3.658, 0.444], [0.034, 5.336, 7.655], [6.623, 8.782, 5.508], [3.735, 5.223, 0.948], [2.896, 2.867, 7.634], [8.833, 6.75, 6.475], [6.251, 2.962, 2.162], [8.244, 0.125, 5.382], [1.192, 7.858, 5.084], [3.425, 0.117, 5.66], [8.956, 7.963, 3.241], [8.226, 4.574, 4.223], [5.478, 6.134, 6.665], [4.283, 5.306, 7.336], [2.675, 1.849, 9.016], [3.41, 4.153, 4.803], [9.398, 4.071, 2.691], [5.336, 6.289, 4.977], [0.555, 2.141, 1.358], [0.045, 0.899, 0.269], [2.099, 2.804, 0.844], [1.722, 1.079, 0.663], [1.253, 0.746, 8.611], [3.719, 3.766, 6.565], [6.687, 5.87, 0.386], [2.374, 5.565, 2.109], [2.826, 4.691, 8.183], [1.057, 0.87, 3.813], [8.909, 2.483, 0.189], [5.058, 4.713, 4.258], [8.208, 3.491, 5.573], [3.743, 5.836, 4.409], [7.682, 7.017, 3.239], [8.623, 6.594, 8.088], [2.321, 3.922, 3.445], [8.02, 4.9, 1.017]], "C": [[2.493, 9.554, 1.384], [0.251, 6.602, 5.336], [3.022, 6.534, 3.175], [4.027, 5.456, 8.959], [3.957, 0.091, 0.99], [1.364, 8.952, 7.889], [0.008, 4.84, 1.296], [0.994, 5.976, 1.402], [0.835, 3.597, 3.74]], "H": [[7.615, 8.175, 0.113], [4.575, 9.085, 3.612], [1.165, 6.349, 0.374], [9.087, 9.506, 0.596], [4.466, 0.663, 1.784], [2.104, 8.612, 0.977], [7.296, 0.243, 1.51], [0.58, 6.832, 1.942], [7.295, 4.206, 8.128]], "Si": [[5.798, 1.651, 5.133], [6.899, 7.328, 6.943], [8.052, 1.436, 3.629], [5.551, 0.452, 7.934], [1.72, 1.352, 5.781], [9.188, 8.522, 7.676], [4.042, 2.504, 3.523], [5.63, 2.719, 0.196], [7.825, 0.85, 7.362], [6.43, 4.591, 5.737], [5.702, 8.062, 9.034], [2.301, 7.479, 8.318], [5.604, 8.233, 2.684]]}}, "structure_relaxed_by_dft": {"cubic_cell_side_angstrom": 9.606, "positions_angstrom": {"B": [[0.407, 9.437, 5.22], [3.054, 3.811, 1.832], [7.363, 8.68, 3.607], [4.921, 3.381, 5.448], [3.912, 6.663, 5.96], [8.731, 6.22, 4.298], [4.286, 1.232, 9.268], [3.685, 6.967, 9.591], [3.429, 9.036, 4.101], [2.319, 7.807, 3.766], [6.824, 0.298, 2.508], [5.342, 5.654, 1.605], [9.364, 4.033, 6.683], [0.222, 2.174, 3.05], [2.843, 1.032, 4.132], [1.831, 8.968, 6.379], [9.31, 1.648, 8.351], [4.527, 8.217, 0.901], [2.181, 9.44, 2.956], [6.916, 4.254, 9.243], [7.758, 1.862, 5.602], [1.291, 2.163, 7.627], [1.706, 5.748, 7.551], [0.141, 3.351, 8.328], [5.829, 4.553, 2.823], [7.481, 3.127, 0.859], [1.84, 3.449, 8.838], [3.971, 6.725, 1.819], [7.505, 7.086, 9.133], [2.801, 5.266, 6.203], [5.953, 1.604, 3.126], [7.486, 4.108, 2.548], [6.986, 5.772, 2.128], [6.339, 7.481, 4.234], [4.796, 3.962, 1.593], [5.179, 9.6, 6.044], [0.151, 4.096, 5.006], [0.84, 5.342, 6.145], [0.74, 8.686, 3.648], [5.311, 4.828, 0.008], [2.951, 8.003, 5.481], [0.547, 3.656, 0.453], [0.088, 5.228, 7.752], [6.717, 8.772, 5.395], [3.696, 5.251, 0.898], [3.006, 2.9, 7.755], [8.795, 6.798, 6.524], [6.2, 2.967, 2.168], [8.23, 0.176, 5.454], [1.194, 7.811, 5.11], [3.463, 0.054, 5.685], [8.964, 7.871, 3.188], [8.19, 4.584, 4.227], [5.518, 6.189, 6.643], [4.3, 5.401, 7.325], [2.604, 1.817, 9.017], [3.447, 4.128, 4.843], [9.454, 4.128, 2.731], [5.332, 6.352, 4.954], [0.521, 2.145, 1.385], [0.013, 0.897, 0.286], [2.064, 2.815, 0.836], [1.68, 1.075, 0.706], [1.232, 0.689, 8.647], [3.752, 3.766, 6.601], [6.695, 5.834, 0.395], [2.343, 5.64, 2.05], [2.891, 4.65, 8.089], [1.05, 0.886, 3.848], [8.882, 2.471, 0.196], [5.084, 4.712, 4.281], [8.246, 3.473, 5.587], [3.742, 5.812, 4.397], [7.691, 6.957, 3.134], [8.582, 6.394, 8.108], [2.376, 3.847, 3.483], [7.997, 4.859, 1.031]], "C": [[2.463, 9.555, 1.402], [0.213, 6.58, 5.342], [2.992, 6.508, 3.172], [4.032, 5.485, 8.941], [3.921, 0.11, 0.981], [1.306, 8.907, 7.925], [9.595, 4.859, 1.309], [0.947, 6.029, 1.356], [0.877, 3.602, 3.75]], "H": [[7.979, 8.017, 0.176], [4.568, 9.074, 3.637], [1.076, 6.392, 0.308], [9.068, 9.505, 0.627], [4.411, 0.668, 1.788], [2.061, 8.616, 0.983], [7.353, 0.413, 1.437], [0.524, 6.908, 1.871], [7.283, 4.187, 8.118]], "Si": [[5.836, 1.633, 5.205], [6.938, 7.383, 7.055], [7.994, 1.515, 3.657], [5.497, 0.453, 7.904], [1.767, 1.324, 5.817], [9.214, 8.673, 7.17], [4.131, 2.485, 3.627], [5.574, 2.747, 0.207], [7.77, 0.923, 7.394], [6.542, 4.7, 5.682], [5.954, 8.216, 9.164], [2.134, 7.411, 8.445], [5.581, 8.357, 2.586]]}}, "run_times": ["melt and quenches on learned NEPs in LAMMPS, and an anneal on PET-MAD-S 1.6, 6 runs (106 to 110 atoms): 5,676 to 5,996 s each on 4 vCPUs (AMD EPYC).", "r²SCAN+rVV10 relaxation in VASP, 6 runs (106 to 110 atoms): 427 to 2,047 s each on 16 vCPUs (AMD EPYC, Intel Xeon).", "r²SCAN response to a field in VASP, 2 runs (107 to 110 atoms): 942 to 988 s each on 16 vCPUs (AMD EPYC, Intel Xeon).", "r²SCAN+rVV10 force constants in VASP, 2 runs (107 to 110 atoms): 498 to 1,041 s each on 16 vCPUs (AMD EPYC, Intel Xeon).", "r²SCAN+rVV10 elastic constants in VASP, 6 runs (106 to 110 atoms): 527 to 1,629 s each on 16 vCPUs (AMD EPYC, Intel Xeon).", "HSE06 levels in VASP, 4 runs (107 to 110 atoms): 55 to 61 s each on 16 vCPUs (AMD EPYC, Intel Xeon).", "r²SCAN optical spectrum in VASP, 4 runs (107 to 110 atoms): 173 to 291 s each on 16 vCPUs (AMD EPYC).", "r²SCAN response to a field in VASP, with no result, 2 runs: 1,541 to 3,025 s each on 16 vCPUs (AMD EPYC, Intel Xeon)."]}